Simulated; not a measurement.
{"formula": "La2AuGa7", "space_group": "P-4m2", "property": "Mössbauer parameters", "of": {"nucleus": "197Au"}, "method": {"name": "r²SCAN", "program": "dft", "known_error": "Those of linear gold(I) were 11 to 38% too small, and those of square-planar gold(III) up to 1.9 mm/s off, most of all where the measured one is near zero."}, "notes": ["Spin–orbit coupling is left out, which can move the gradients at and beside Au. In our tests it moved some heavy elements' by next to nothing, and Bi's in Bi₂Se₃ by over half.", "The line was fitted to shifts from −1.47 to +2.45 mm/s, so one outside that range may be further off."], "values": {"sites": {"Au": {"isomer_shift_mm_per_s": null, "quadrupole_splitting_mm_per_s": -1.91, "Vzz_1e21_V_per_m2": -18.0, "asymmetry": 0, "Vzz_axis": "along c"}}}, "structure": {"cell": {"a": 4.405, "c": 10.485}, "sites": [["La", "2g", 0, 0.5, 0.2482], ["Au", "1a", 0, 0, 0], ["Ga", "1b", 0.5, 0.5, 0], ["Ga", "1c", 0.5, 0.5, 0.5], ["Ga", "1d", 0, 0, 0.5], ["Ga", "2g", 0, 0.5, 0.6319], ["Ga", "2g", 0, 0.5, 0.8678]], "relaxed_in": "r²SCAN", "starting_structure": "a calculated one from the Alexandria database"}, "ground_state": {"method": "r²SCAN", "program": "dft", "energy_above_hull_meV_per_atom": 17, "magnetic_order": "none"}, "notes_on_the_results": {"notes": ["The parameters are for atoms at rest. Velocities are for the γ ray of 77.3 keV. The splitting has the sign of eQVzz, for the ground level's tabulated quadrupole moment Q of +547 mb (Stone, IAEA, INDC(NDS)-0833, 2021).", "At Au the isomer shift comes out as +3.18 mm/s.", "By Löwdin's projections in the DFT code, Au's d orbitals hold 9.55 electrons, and dxy + dx²−y² − (dxz + dyz)/2 − dz² is +0.02, with z along the axis of Vzz. These counts move charge from anions to cations, so they compare only between sites with like neighbours, and to about 0.03 electron. A positive imbalance makes Vzz more positive, but uneven p orbitals, which aren't counted, often outweigh it.", "The isomer shift is against a source in Pt, from the density at the nucleus by a straight line that is fitted to the measured shifts of 12 sites. It misses those by nearly a fifth of their range, so the shift isn't given as a value.", "The remaining notes are on the crystal's structure and ground state.", "The crystal lies 17 meV per atom above another structure of this formula, one from the Materials Project in space group P4mm."]}, "run_times": {"this_property": ["r²SCAN single point with electric field gradients (10 atoms, 1,960 k-points): 3.2 min on 4 vCPUs (Intel Xeon).", "r²SCAN single point with electric field gradients on a coarser k-mesh as a check (10 atoms, 968 k-points): 56 s on 4 vCPUs (Intel Xeon).", "r²SCAN single point (10 atoms, 432 k-points): 42 s on 4 vCPUs (AMD EPYC).", "Together these used 19 vCPU-minutes."]}}